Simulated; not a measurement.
{"formula": "Ni2TiS3", "space_group": "P2_1/m", "property": "band gap", "method": {"name": "HSE06, without phonons or spin–orbit coupling", "program": "dft", "known_error": "In our tests HSE06 left no gap in two magnets that are measured to have one of about 1 eV or more."}, "notes": ["The calculation keeps the crystal's symmetry, so it could miss a gap that needs orbitals or charges to order, or atoms to pair.", "The remaining notes are on the crystal's structure and ground state.", "Without a U, r²SCAN+rVV10 can turn an insulating sulfide or selenide with moments into a metal, as r²SCAN did GaV₄S₈ in our tests, though most such metals had no gap in HSE06 either.", "r²SCAN+rVV10 can give a metal moments that are too large, or that the real one lacks, and can choose the wrong order."], "caution": "The crystal's structure or ground state is in some doubt; see the notes after the results.", "values": {"band_gap_eV": 0.0, "sizes_of_the_largest_moments_within_atomic_spheres_μB": {"Ni": 0.95}}, "structure": {"cell": {"a": 6.424, "b": 3.466, "c": 9.177, "beta": 98.41}, "sites": [["Ni", "2e", 0.0734, 0.25, 0.4191], ["Ni", "2e", 0.6062, 0.25, 0.0813], ["Ti", "2e", 0.2197, 0.25, 0.7046], ["S", "2e", 0.556, 0.25, 0.8336], ["S", "2e", 0.7407, 0.25, 0.4924], ["S", "2e", 0.9511, 0.25, 0.1755]], "relaxed_in": "r²SCAN+rVV10", "starting_structure": "a calculated one from the Alexandria database"}, "ground_state": {"method": "r²SCAN+rVV10", "program": "dft", "energy_above_hull_meV_per_atom": 108, "band_gap_eV": 0.0, "magnetic_order": "antiferromagnetic", "kind_of_order_is_decided_in_this_method": false}, "notes_on_the_results": {"notes": ["The remaining notes are on the crystal's structure and ground state.", "The magnetic order is undecided, since the lowest states are too close to rank with confidence."]}, "run_times": {"this_property": ["HSE06 single point with band energies, 2 runs (24 atoms, 48 k-points, bands at 10 k-points, spin-polarised): 1.8 to 3.7 min each on 32 vCPUs (AMD EPYC).", "PBEsol+U single point, 2 runs (24 atoms, 15 k-points, spin-polarised): 14 to 30 s each on 4 vCPUs (AMD EPYC).", "PBEsol+U search for the lowest filling of the orbitals (24 atoms, 15 k-points, spin-polarised, light settings): 4.0 min on 4 vCPUs (AMD EPYC).", "Together these used 3.3 vCPU-hours."]}}